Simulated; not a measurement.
{"formula": "Cs2Te3", "space_group": "Cmc2_1", "property": "point defect", "of": {"defect": "N on Te's site", "site": ["Te", "4a", 0, 0.2808, 0.6539]}, "method": {"name": "r²SCAN+rVV10 supercell at one k-point, searched from several starting structures in PBEsol, corrected for its size, and set against HSE06's band edges", "program": "VASP 6.6.1, with our DFT code for the band edges and the permittivity, and pydefect 0.10.1 for the correction", "known_error": "Twenty-four acceptors' levels were 0.26 eV from measured ones on average, and mostly too deep; formation energies were 0.5 eV off for Schottky and Frenkel pairs, nearly all in halides, and a like calculation of neutral oxygen vacancies was 0.8 eV off."}, "notes": ["Charges from +3 to −1 were calculated, in a supercell of 50 atoms whose images lie 12.1 Å apart. There, at one mean-value k-point, away from Γ, VASP relaxed 18 defect structures with PBEsol, and then, with r²SCAN+rVV10, the best at each charge that the defect held. A relaxation stops, often at its first step in the second functional, once it is predicted to gain under 4 meV more in the first or 8 meV in the second, and that gain is counted. One that runs out of steps may have up to 50 meV left. The size correction (after Kumagai and Oba) uses a static permittivity of 6.0 to 14.5 by axis. Of two sites it is on the one that is lowest at a charge of −1, by 0.31 eV in PBEsol. Its other charges were started only there, and on another site its levels may differ.", "N₂ is taken as no richer than at 1000 K and 1 bar, and all else is at 0 K.", "Only the nearest neighbours are listed, so longer bonds may be left out.", "The remaining notes are on the crystal's structure and ground state.", "Without spin–orbit coupling, a narrow gap in r²SCAN+rVV10 of a compound of Sb, Te, Hg or Tl can be too wide as well as too narrow."], "values": {"host_band_gap_eV": 1.16, "stable_charges": null, "transition_levels": [{"charges": "+3/+2", "above_valence_band_eV": null, "below_conduction_band_eV": null}, {"charges": "+2/+1", "above_valence_band_eV": null, "below_conduction_band_eV": null}, {"charges": "+1/0", "above_valence_band_eV": null, "below_conduction_band_eV": null}], "formation_energy_with_fermi_level_at_valence_band_top_eV": {"+3": null, "+2": null, "+1": null, "0": 3.89, "-1": 5.16}, "formation_energy_with_fermi_level_in_mid_gap_eV": null, "growth_for_these_energies": {"favours_the_defect": "most", "chemical_potentials_from_elements_at_0_K_eV": {"N": -1.03, "Te": -0.21}, "in_equilibrium_with": ["N₂ gas at 1000 K and 1 bar", "solid Cs₂Te₂ from the Materials Project"]}, "unpaired_electrons": {"+3": null, "+2": null, "+1": null, "0": 1}}, "structure": {"cell": {"a": 8.581, "b": 12.132, "c": 8.567}, "sites": [["Cs", "4a", 0, 0.0802, 0], ["Cs", "4a", 0, 0.4095, 0.2168], ["Te", "4a", 0, 0.2808, 0.6539], ["Te", "8b", 0.2495, 0.3326, 0.8516]], "relaxed_in": "r²SCAN+rVV10", "starting_structure": "a calculated one from the Materials Project"}, "ground_state": {"method": "r²SCAN+rVV10", "program": "our DFT code", "energy_above_hull_meV_per_atom": 0, "magnetic_order": "none"}, "notes_on_the_results": {"notes": ["Aligned by the mean electrostatic potential, HSE06's valence-band top lies 0.28 eV below r²SCAN+rVV10's, and its conduction-band bottom 0.13 eV above r²SCAN+rVV10's, whose gap is 0.76 eV with the supercell's settings. These values leave out spin–orbit coupling, which narrows the ground state's gap by 0.05 eV. Unless it is said below, a deep level stays put while those edges move, so its depth changes by that edge's shift.", "No negative state was found to be stable in the gap (though the crossing (0/−1) lies only 0.10 eV inside the conduction band). At a charge of +2 the hole has a wide orbital made of the band's own states, so that hole's energy is counted from the valence-band top, and moves with it from r²SCAN to HSE06.", "At a charge of 0, with one unpaired electron and 72% of the atoms' spin on one N, it has 2 Te at 2.05 Å, where Te had 2 Te at 2.80 Å, and lies 1.4 Å off the site. At a charge of +1, it has 3 Te at 2.15 to 2.28 Å, where Te had 2 Te at 2.80 Å, and lies 1.2 Å off the site, and one Te atom has moved 2.4 Å towards the defect's site. At a charge of +2, with one unpaired electron and 56% of the atoms' spin on one N, it has 3 Te at 2.08 to 2.29 Å, where Te had 2 Te at 2.80 Å, and lies 1.2 Å off the site, and one Te atom has moved 2.3 Å towards the defect's site. At a charge of +3, it has 3 Te at 2.09 to 2.19 Å, where Te had 2 Te at 2.80 Å, and lies 1.3 Å off the site, and one Te atom has moved 2.3 Å towards the defect's site.", "This method gives each carrier all of its band edge's move from r²SCAN to HSE06, or none of it, though a carrier may really take a part. Carriers that several atoms near the defect share are given none, which may leave the calculated state too low at a charge of +3 and +2. Carriers in a wide orbital are given all of it, which raises the calculated state by 0.3 eV at a charge of +2, and may be too much. So the energy at a charge of +3 or +2 turns on that, and isn't settled. That leaves the list of stable charges and the levels (+3/+2), (+2/+1) and (+1/0) unsettled.", "With two or more holes, this defect may have a lower structure than the search found, since the atoms around it can then bond or move in more ways than were tried. So the values that this is likeliest to change aren't given, and the others are for the structures that were found."]}, "run_times": {"this_property": ["Our DFT code, r²SCAN single point, 2 runs (10 atoms): 14 s (3×3×3 k-mesh) and 29 s (90 k-points) on 4 vCPUs (AMD EPYC).", "Our DFT code, r²SCAN single point with band energies (10 atoms, 60 k-points, bands at 78 k-points): 23 s on 16 vCPUs (AMD EPYC).", "Our DFT code, r²SCAN single point with band energies (10 atoms, 60 k-points, bands at 17 k-points): 37 s on 4 vCPUs (AMD EPYC).", "Our DFT code, HSE06 single point with band energies (10 atoms, 48 k-points, bands at 3 k-points): 2.4 min on 32 vCPUs (Intel Xeon).", "Our DFT code, r²SCAN single point with band energies (10 atoms, 48 k-points, bands at 4 k-points): 20 s on 4 vCPUs (AMD EPYC).", "Our DFT code, r²SCAN DFPT Γ-point phonons, permittivity and Born charges with their ground state (10 atoms, 60 k-points, 240-point k-mesh for the density and further k-points of its own for the field's response): 5.3 min on 16 vCPUs (Intel Xeon).", "pydefect, finite-size charge corrections, 19 runs: 2 to 3 s each on 4 vCPUs, summing to 41 s.", "Its runs, timed or not, include those on the perfect crystal, and any on an element, but not those behind its hull of competing phases."]}}